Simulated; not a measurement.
{"formula": "C13H10N4O", "space_group": "P-1", "property": "spin–orbit splittings at the band edges", "method": {"name": "r²SCAN with spin–orbit coupling", "program": "dft", "known_error": "In our tests on 11 semiconductors with no atom heavier than tellurium, r²SCAN's split-off energies were typically 5% under the measured ones (in Carrier and Wei, arXiv:cond-mat/0403409), while its gaps are usually too narrow, and its spin splittings have had only one test against measurement (Sakano et al., arXiv:1205.3005)."}, "notes": ["The bands, and so the gap, were made self-consistent with spin–orbit coupling, with no atom moved.", "The crystal has an inversion, which with time reversal keeps every level twofold, so no band's spins are split.", "Coordinates of k are in the reciprocal axes of the conventional cell.", "The remaining notes are on the crystal's structure and ground state.", "In a crystal of molecules, the gap in r²SCAN+rVV10 was typically 35 to 45% narrower than by G₀W₀ in our tests."], "structure": {"cell": {"a": 4.747, "b": 8.028, "c": 14.185, "alpha": 78.48, "beta": 85.68, "gamma": 77.82}, "sites": [["C", "2i", 0.0121, 0.5011, 0.2993], ["C", "2i", 0.024, 0.5987, 0.2046], ["C", "2i", 0.1519, 0.1582, 0.9242], ["C", "2i", 0.2123, 0.449, 0.6373], ["C", "2i", 0.2307, 0.8432, 0.7447], ["C", "2i", 0.2504, 0.2401, 1.0003], ["C", "2i", 0.2593, 0.3663, 0.3032], ["C", "2i", 0.3422, 0.7497, 0.3905], ["C", "2i", 0.3594, 0.706, 0.8119], ["C", "2i", 0.358, 0.8766, 0.652], ["C", "2i", 0.3863, 0.2266, 0.372], ["C", "2i", 0.4239, 0.2094, 0.7695], ["C", "2i", 0.4245, 0.3064, 0.6708], ["H", "2i", 0.0298, 0.9247, 0.7635], ["H", "2i", 0.0744, 0.8515, 0.0649], ["H", "2i", 0.1149, 0.3671, 0.003], ["H", "2i", 0.2232, 0.52, 0.5641], ["H", "2i", 0.2428, 0.1562, 0.0709], ["H", "2i", 0.2821, 0.0294, 0.9233], ["H", "2i", 0.2511, 0.9837, 0.5993], ["H", "2i", 0.2805, 0.2026, 0.4424], ["H", "2i", 0.278, 0.6689, 0.8847], ["H", "2i", 0.4709, 0.2591, 0.9836], ["O", "2i", 0.3796, 0.91, 0.1979], ["N", "2i", 0.1537, 0.7919, 0.4431], ["N", "2i", 0.1806, 0.2586, 0.827], ["N", "2i", 0.2499, 0.5374, 0.1511], ["N", "2i", 0.3918, 0.3956, 0.2128]], "relaxed_in": "r²SCAN+rVV10", "starting_structure": "a measured one from the Crystallography Open Database"}, "values": {"r²SCAN_gap_without_the_coupling_eV": 2.39, "r²SCAN_gap_with_the_coupling_eV": 2.39, "valence_top_at": "near k = (0.31, 0.23, −0.17)", "conduction_bottom_at": "zone-boundary point k = (0.5, 0.5, 0.5)", "valence_spin_splitting_meV": 0, "valence_spin_splitting_coefficient_α_eV_Å": 0, "conduction_spin_splitting_meV": 0, "conduction_spin_splitting_coefficient_α_eV_Å": 0}, "ground_state": {"method": "r²SCAN+rVV10", "program": "dft", "energy_above_hull_meV_per_atom": 234, "magnetic_order": "none"}, "notes_on_the_results": {"notes": ["Without the coupling, neither edge is a threefold level that lies clear of the other bands, so no split-off energy is given.", "The remaining notes are on the crystal's structure and ground state.", "Its volume ends 7% smaller than in the measured structure from which it began. The calculation leaves out thermal and zero-point expansion."]}, "run_times": {"this_property": ["r²SCAN single point, 2 runs (56 atoms): 12 s (24 k-points) and 16 s (96 k-points) on 16 vCPUs.", "r²SCAN single point with band energies, 2 runs (56 atoms, 24 k-points): 22 s (bands at 60 k-points) and 43 s (bands at 88 k-points) on 16 vCPUs (Intel Xeon).", "r²SCAN+SOC single point with band energies (56 atoms, 24 k-points, with a search for the band edges over many further k-points): 31 s on 16 vCPUs (Intel Xeon).", "Together these used 33 vCPU-minutes."]}}